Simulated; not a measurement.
{"formula": "Mn4FeNi15", "space_group": "P4/mmm", "property": "magnetocrystalline anisotropy and orbital moments", "method": {"name": "r²SCAN with spin–orbit coupling, in the projected form, by second variation, summed by tetrahedra", "program": "dft", "known_error": "On 20 ferromagnetic metals in our tests, given their measured structures and orders, it had the measured easy direction for 16 and the anisotropy constant within a factor of two for 10, but another order can reverse its sign. r²SCAN has no unique form for spins that can tilt. On 60 random magnets with small cells, in the DFT code but with smearing, older PAW data and coarser k-meshes, the spin–orbit part in its multicollinear form, which we trust less, differed from the projected form's by a median of 21%, and had the other sign for 6. In the projected form, second variation came within 10% of self-consistent runs for 56 of the 58 of those that had both."}, "notes": ["The anisotropy is for 0 K, and includes the dipolar energy. We haven't tested the orbital moments against measurements.", "An element's sites are numbered as they come in the structure.", "The remaining notes are on the crystal's structure and ground state.", "r²SCAN can give a metal moments that are too large, or that the real one lacks, and can choose the wrong order."], "structure": {"cell": {"a": 3.542, "c": 17.703}, "sites": [["Mn", "2g", 0, 0, 0.1992], ["Mn", "2g", 0, 0, 0.3996], ["Fe", "1a", 0, 0, 0], ["Ni", "1c", 0.5, 0.5, 0], ["Ni", "2e", 0, 0.5, 0.5], ["Ni", "2h", 0.5, 0.5, 0.1981], ["Ni", "2h", 0.5, 0.5, 0.3994], ["Ni", "4i", 0, 0.5, 0.0973], ["Ni", "4i", 0, 0.5, 0.299]], "relaxed_in": "r²SCAN", "starting_structure": "a calculated one from the Alexandria database"}, "values": {"anisotropy_constant_MJ_per_m3": -0.052, "anisotropy_energy_meV_per_magnetic_atom": -0.0036, "easy_plane_at_right_angles_to": "c", "direction_is_clear_of_the_k_point_error": true, "field_that_turns_it_out_of_the_plane_T": 0.091, "spin_magnetisation_T": 1.44, "orbital_moments_μB": {"spins along c": {"Mn1": 0.013, "Mn2": 0.012, "Fe": 0.05, "Ni1": 0.041, "Ni2": 0.037, "Ni3": 0.036, "Ni4": 0.036, "Ni5": 0.042, "Ni6": 0.037}, "spins along a": {"Mn1": 0.013, "Mn2": 0.012, "Fe": 0.049, "Ni1": 0.041, "Ni2": 0.037, "Ni3": 0.038, "Ni4": 0.037, "Ni5": 0.04, "Ni6": 0.037}}}, "ground_state": {"method": "r²SCAN", "program": "dft", "energy_above_hull_meV_per_atom": 0, "magnetic_order": "ferromagnetic"}, "notes_on_the_results": {"notes": ["Spin–orbit coupling is added to the collinear state by second variation. In r²SCAN the spin moments within atomic spheres are Mn1 3.56, Mn2 3.54, Fe 3.16, Ni1 0.78, Ni2 0.74, Ni3 0.75, Ni4 0.75, Ni5 0.79, Ni6 0.74 μB. The magnetic atoms are taken to be those of Mn1, Mn2, Fe, Ni1, Ni2, Ni3, Ni4, Ni5 and Ni6.", "The spins lie in the plane at right angles to c. Along c they cost 0.0036 meV per magnetic atom more, so K = −0.052 MJ/m³, to within about 0.015 from the k-points and how they are summed.", "In meV per magnetic atom, the energy along a less that along c is made of −0.0033 from spin–orbit coupling in second variation with smearing, −0.0003 from removing the smearing and +0.0000 from the dipolar fields between the atoms (without a sample's shape). Half the change in each element's spin–orbit energy is Mn −0.0001, Fe +0.0003, Ni −0.0034. That splits what two elements cause together equally between them, and would add up to the first part if second order were exact.", "Orbital moments are means over a site's atoms, projected on orthogonalised (Löwdin) atomic orbitals, in second variation, and positive where parallel to the atom's spin.", "As a magnet it has no easy axis, and so no magnetic hardness.", "The dipolar part is summed over the spin density of the run without spin–orbit coupling. It leaves out each atom's field on itself, taking an atom to be all the points that lie nearest to it.", "In its projected form, r²SCAN sees the spin density only along the direction that is being tested, so a tilt of the spins away from that direction has no exchange field.", "The finest k-mesh has 2,904 points. The directions' energies are summed on it by tetrahedra, which have no smearing but converge more slowly with the k-mesh. The density, the spin and orbital moments and the elements' shares have a Gaussian smearing of 0.1 eV. The PAW data and the cutoff, of 561 eV, are the defaults of the DFT code."]}, "run_times": {"this_property": ["r²SCAN single point (20 atoms, 363 k-points, spin-polarised): 55 s on 8 vCPUs (Intel Xeon).", "NumPy and SciPy, dipolar sum over the spin density: 11 s on 8 vCPUs (Intel Xeon).", "r²SCAN single point with force-theorem magnetic anisotropy, continued from the converged state (20 atoms, 363 k-points, 2,904-point k-mesh for the non-self-consistent bands, spin-polarised): 19 min on 8 vCPUs (Intel Xeon).", "Together these used 2.7 vCPU-hours."]}}